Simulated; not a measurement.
{"title": "Dissociative adsorption, on bare W(110): Pt(MeCp)Me₃ dissociates at its bond to Me", "sort": "dissociative adsorption", "process": "Steps of this sort occur in chemical vapour and atomic layer deposition. These molecules and this surface are one of many combinations that were calculated for comparison, and need not be a working process.", "equation": "Pt(MeCp)Me₃ → Pt(MeCp)Me₂* + Me*", "notation": "A star marks what is bound to the surface. MeCp is methylcyclopentadienyl and Me is methyl.", "surface": "bare W(110)", "molecules": ["Pt(MeCp)Me₃, trimethyl(methylcyclopentadienyl)platinum"], "series": [{"series": "on several surfaces: Pt(MeCp)Me₃ dissociates at its bond to Me", "what_changes": "the surface", "here": "bare W(110)"}], "method": {"slab": "The slab was cut from the bulk crystal, with 4 atomic layers. The lowest 2 are held at the bulk's places. The cell has r²SCAN+rVV10's own lattice constants. For this record DFT relaxed all but the 32 held atoms of the slab's 64 (W₆₄), in a periodic cell of 10.95 by 10.95 Å at 109° (1.13 nm²) that is 27.5 Å high.", "dft": "Plane-wave PAW DFT in our DFT code, with a cutoff of 570 eV (around which the plane waves fade out), a 3×3 mesh of k-points centred on Γ, Gaussian smearing of 0.2 eV and a dipole correction. Each gas is one molecule in a box, at the same cutoff. Structures were converged on r²SCAN+rVV10's own forces, to 0.03 eV/Å unless a doubt says otherwise, by our optimiser, in which a learned potential only chooses the next point. Each energy is then a single point with a search for lower electronic states, magnetic ones included. The values in rev-vdW-DF2 and RPBE are such single points on r²SCAN+rVV10's structures, and not those methods' own minima or saddles. RPBE has no dispersion term, so can put a state that dispersion binds, as it does a large adsorbed molecule, far too high.", "search": "Paths were searched with the potential PET-MAD (PET-MAD-S 1.6, learned from r²SCAN without spin), with D3(BJ) added. From 8 choices of reacting atoms it relaxed 336 poses with the bonds half made, tried to climb from 54 of them to saddles, and drove the bonds from 30 other starts, and found 12 paths, repeats included. The choices were of these sorts: over one W atom; with the molecule's Pt brought to a W atom bonded to ten W, and its C to a W atom bonded to ten W; with only the ligand brought to a W atom bonded to ten W. A second learned potential made 185 further searches for saddles and relaxed 200 poses of the adsorbed gas. The path that is given began as the second potential's proposal. 4 of the lowest paths were then tried in DFT. The record gives one that runs downhill from the gas if there is one, and otherwise the lowest, preferring those without side reactions. Each saddle has a negative curvature in DFT, and was followed down on both sides. A lower path, or another reaction altogether, may exist. Any barrier between the gas and the path's start wasn't searched for in DFT.", "zero_point_terms": "They are harmonic, from the vibrations of 7 atoms at and around the reacting bonds, with all the others held. Each is for r²SCAN+rVV10's own states, and needn't suit a method whose value is between others. None is given for a value whose free molecule isn't wholly among those atoms.", "warnings": "The optimiser's points go through the program's interface for dynamics, which can warn of a trajectory's energy whenever the search jumps to an unrelated structure. A real change of electronic state at a given structure shows against its single point, and is then listed as a doubt."}, "known_errors": ["This sort of step missed our check against measurements. Against 10 barriers from the gas to the dissociation of H₂, CH₄ and NH₃ on elemental metals, derived from experiments, r²SCAN+rVV10 was off by 0.34 eV on average (55% of their mean size), and too low in 9. Of 24 differences over 0.3 eV between those cases, r²SCAN+rVV10 had the right sign in 24, and was off by 0.26 eV (35%) on average. Most of the references are for a rigid face, where ours relaxes. That of H₂ on Ru is on the way in from the gas, where ours is a later saddle. No precursor was checked.", "In 97 random steps of this kind, searched with one potential, a second search with twice the tries found a path more than 0.1 eV lower, or one with no barrier, in 16, where barriers averaged 0.9 eV. Three slower ones hadn't ended, and neither search can find a mechanism that wasn't among its routes.", "On our structures, mostly of non-metals, VASP's single points repeated 133 of r²SCAN+rVV10's barriers to 0.008 eV on average (1% of their mean size), and 159 reaction energies to 0.012 eV (1%). A finer k-mesh moved such values by under 0.01 eV on average (under 1%), and by 0.17 eV at most.", "Energies are electronic ones, extrapolated to no smearing, with no zero-point, thermal or entropy terms and no spin–orbit coupling. They hold for this slab and coverage, and the slab's size wasn't varied for this case."], "doubts": ["Some of these results are doubtful; see the notes after them."], "reacting_bonds": {"site_and_mechanism": "with the molecule's Pt brought to a W atom bonded to ten W, and its C to a W atom bonded to ten W", "bonds_to_break": ["Pt65–C83"], "pairs_that_the_search_drew_together": ["Pt65–W52", "C83–W53"]}, "outcome": "One saddle was found on the path.", "values": [{"quantity": "barrier", "definition": "The energy of the saddle less that of the path's start.", "eV": null, "withheld_because": ["In the path's start, Pt65–C66, Pt65–C67, Pt65–C69 and Pt65–C70 parted, so that isn't a state of the whole gas."]}, {"quantity": "saddle's energy from the gas", "definition": "The energy of the saddle less that of the reactants apart. It's negative where the saddle lies below the gas's level.", "eV": {"r²SCAN+rVV10": -4.32, "rev-vdW-DF2": -3.7, "RPBE": -0.87}, "agreement": "The slab's 2 methods with dispersion agree on the sign, and span 0.62 eV, or 14% of r²SCAN+rVV10's value. RPBE, without dispersion, has the same sign as r²SCAN+rVV10."}, {"quantity": "reverse barrier", "definition": "The energy of the saddle less that of the path's end.", "eV": {"r²SCAN+rVV10": 1.56, "rev-vdW-DF2": 1.43, "RPBE": 1.55}, "agreement": "The slab's 2 methods with dispersion span 0.13 eV, or 8% of r²SCAN+rVV10's value.", "zero_point_term_to_add_eV": {"r²SCAN+rVV10": 0.0}}, {"quantity": "adsorption energy", "definition": "The energy of the path's start less that of the reactants apart. In that state a ligand has largely left its centre, so the gas isn't merely adsorbed. Only places near the reacting sites were searched.", "eV": null, "withheld_because": ["In the path's start, Pt65–C66, Pt65–C67, Pt65–C69 and Pt65–C70 parted, so that isn't a state of the whole gas."]}, {"quantity": "reaction energy"}], "rate_constants": {"about": "log₁₀ of rates in s⁻¹ over one saddle at one site, by harmonic transition-state theory. Each takes its method's energies, and r²SCAN+rVV10's quantum vibrations of the atoms that the zero-point terms cover, with those under 50 cm⁻¹ raised to that. The spread is that of the methods with dispersion. It isn't the whole error, since tunnelling, other paths, anharmonic motion and the other atoms' entropy are left out. None is given where a barrier is too low for the theory, or from a molecule that the method binds by under 3kT. They haven't been checked against measurements, and aren't rates of growth or etching.", "tables": [{"of": "Backwards from the path's end over the saddle.", "rates": [{"celsius": 100, "log10_per_second": {"r²SCAN+rVV10": -8.2, "rev-vdW-DF2": -6.4, "RPBE": -8.0}, "spread_in_decades": 1.8}, {"celsius": 200, "log10_per_second": {"r²SCAN+rVV10": -3.6, "rev-vdW-DF2": -2.2, "RPBE": -3.5}, "spread_in_decades": 1.4}, {"celsius": 300, "log10_per_second": {"r²SCAN+rVV10": -0.7, "rev-vdW-DF2": 0.5, "RPBE": -0.6}, "spread_in_decades": 1.2}, {"celsius": 400, "log10_per_second": {"r²SCAN+rVV10": 1.4, "rev-vdW-DF2": 2.4, "RPBE": 1.5}, "spread_in_decades": 1.0}]}]}, "notes": ["A separate search over sites and conformers found no product of this equation alone that lies more than 0.05 eV below this path's.", "In the potential, 3 of the 12 paths that were found reached the product with no saddle."], "states": {"about": "All of these are r²SCAN+rVV10's, unless a key names another method. An atom's number is its place in the cell, and a bonded neighbour is any atom within about 1.3 times the sum of the covalent radii, which at a saddle can be a mere contact. Energies count from the surface before the step, with any arriving gas far away. An imaginary wavenumber is from DFT's curvature along a direction that the optimiser's model gave, so its size is a lower limit. Stiff vibrations are the harmonic ones above 1300 cm⁻¹, of the atoms around the reacting bonds alone. Where a molecule has no bound empty level, its LUMO is a state of its box. A d band's centre is taken from 10 eV below the Fermi level to 5 eV above. The dipole is the whole cell's, and is positive where its positive end is on top.", "in_order": [{"state": "the surface before the step", "is": "a minimum", "bonded_neighbours_Å": {"W52": "10 W at 2.68 to 3.16", "W53": "10 W at 2.68 to 3.16"}, "bader_charges_e": {"W52": -0.06, "W53": -0.06}, "work_function_eV": 4.99, "d_band_centres_from_the_fermi_level_eV": {"W52": -0.2, "W53": -0.2}, "dipole_e_Å": 0.06}, {"state": "the arriving gas", "is": "a molecule of PtC₉H₁₆", "lengths_Å": {"Pt65–C83": 2.06}, "stiff_vibrations_per_cm": [1458, 1469, 3021, 3104, 3115], "bonded_neighbours_Å": {"Pt65": "8 C at 2.06 to 2.35", "C83": "H86 1.09, H84 1.09, H85 1.09, Pt65 2.06"}, "bader_charges_e": {"Pt65": 0.55, "C83": -0.07}, "homo_lumo_gap_eV": {"r²SCAN+rVV10": 4.37}}, {"state": "the path's start", "is": "a minimum", "lengths_Å": {"Pt65–C83": 2.14, "Pt65–W52": 2.6, "C83–W53": 2.46}, "stiff_vibrations_per_cm": [1341, 1444, 2305, 2991, 3103], "bonded_neighbours_Å": {"W52": "Pt65 2.60, 10 W at 2.69 to 3.32", "W53": "H86 2.08, C83 2.46, 10 W at 2.67 to 3.32, Pt65 2.76", "Pt65": "C79 2.09, C87 2.12, C83 2.14, C71 2.36, W52 2.60, W53 2.76, W49 3.08, W56 3.09", "C83": "H84 1.09, H85 1.10, H86 1.15, Pt65 2.14, W53 2.46"}, "bader_charges_e": {"W52": 0.17, "W53": 0.33, "Pt65": -0.05, "C83": -0.35, "sum over the atoms from the gas": -2.06}, "work_function_eV": 3.74, "dipole_e_Å": 0.84, "other_bonds_since_the_reactants": "W49–Pt65, W49–C70, W49–C71, W50–C67, W50–C69, W50–C70, W53–Pt65, W53–H86 and 4 more formed, and Pt65–C66, Pt65–C67, Pt65–C69 and Pt65–C70 parted"}, {"state": "the saddle", "is": "a saddle", "energy_eV": -4.32, "lengths_Å": {"Pt65–C83": 2.28, "Pt65–W52": 2.69, "C83–W53": 2.51}, "imaginary_wavenumber_per_cm": 218, "stiff_vibrations_per_cm": [1401, 1435, 2890, 2925, 3050], "bonded_neighbours_Å": {"W52": "Pt65 2.69, 10 W at 2.69 to 3.34", "W53": "C83 2.51, Pt65 2.63, 10 W at 2.67 to 3.34", "Pt65": "C79 2.08, C87 2.11, C71 2.27, C83 2.28, W53 2.63, W52 2.69, W56 2.99, W49 3.04", "C83": "H86 1.09, H84 1.10, H85 1.11, Pt65 2.28, W53 2.51"}, "bader_charges_e": {"W52": 0.16, "W53": 0.32, "Pt65": -0.07, "C83": -0.39, "sum over the atoms from the gas": -2.1}, "work_function_eV": 3.69, "dipole_e_Å": 0.87, "other_bonds_since_the_reactants": "W49–Pt65, W49–C70, W49–C71, W50–C67, W50–C69, W50–C70, W53–Pt65, W54–C66 and 3 more formed, and Pt65–C66, Pt65–C67, Pt65–C69 and Pt65–C70 parted"}, {"state": "the path's end", "is": "a minimum", "energy_eV": -5.88, "lengths_Å": {"Pt65–C83": 3.63, "Pt65–W52": 2.52, "C83–W53": 2.57}, "stiff_vibrations_per_cm": [1379, 2675, 2868, 2907], "bonded_neighbours_Å": {"W52": "Pt65 2.52, 10 W at 2.68 to 3.37", "W53": "C83 2.57, 10 W at 2.67 to 3.37, Pt65 2.71", "Pt65": "C79 2.08, C87 2.12, C71 2.27, W52 2.52, W53 2.71, W56 2.91, W49 2.97", "C83": "H85 1.10, H84 1.11, H86 1.13, W57 2.24, W58 2.42, W53 2.57"}, "bader_charges_e": {"W52": 0.17, "W53": 0.31, "Pt65": -0.23, "C83": -0.57, "sum over the atoms from the gas": -2.61}, "work_function_eV": 3.78, "dipole_e_Å": 0.81, "other_bonds_since_the_reactants": "W49–Pt65, W49–C70, W49–C71, W50–C67, W50–C69, W50–C70, W53–Pt65, W54–C66 and 6 more formed, and Pt65–C66, Pt65–C67, Pt65–C69 and Pt65–C70 parted"}]}, "structures": {"about": "Positions in Å of the reacting groups and the atoms that hold them, with the vacuum along +z. The slab is periodic in its plane, so two bonded atoms may be printed a cell apart. The minima and saddles are r²SCAN+rVV10's.", "the path's start": "W49 3.67 5.16 12.72; W50 2.70 7.73 12.76; W52 4.53 2.53 12.66; W53 6.43 5.25 12.80; W54 5.50 7.75 12.69; W55 4.52 10.33 12.65; W56 7.29 2.57 12.67; W57 9.17 5.19 12.62; W58 8.23 7.78 12.60; Pt65 5.38 3.70 14.82; C66 5.19 7.02 14.82; C67 4.30 8.20 14.72; C68 4.67 9.51 15.35; C69 2.89 7.74 14.85; C70 2.92 6.26 14.67; C71 4.32 5.80 14.98; H72 6.05 7.12 15.47; H73 4.15 9.65 16.31; H74 4.34 10.43 14.80; H75 5.75 9.60 15.52; H76 2.24 8.19 15.60; H77 2.10 5.72 15.13; H78 4.35 5.36 15.99; C79 6.34 2.18 15.88; H80 6.31 2.49 16.93; H81 7.38 2.05 15.59; H82 5.81 1.23 15.77; C83 7.23 4.77 15.08; H84 8.08 4.11 15.24; H85 6.98 5.29 16.01; H86 7.63 5.64 14.45; C87 3.64 2.79 15.60; H88 3.55 1.71 15.44; H89 3.78 2.95 16.68; H90 2.70 3.27 15.30", "the saddle": "W49 3.67 5.16 12.72; W50 2.70 7.72 12.76; W52 4.51 2.54 12.68; W53 6.46 5.25 12.69; W54 5.50 7.74 12.69; W55 4.52 10.32 12.64; W56 7.28 2.56 12.72; W57 9.15 5.18 12.65; W58 8.23 7.79 12.59; Pt65 5.55 3.90 14.76; C66 5.20 7.08 14.83; C67 4.28 8.23 14.75; C68 4.63 9.55 15.36; C69 2.89 7.73 14.86; C70 2.97 6.25 14.67; C71 4.38 5.83 15.03; H72 6.07 7.22 15.47; H73 4.08 9.70 16.30; H74 4.33 10.45 14.78; H75 5.70 9.63 15.56; H76 2.22 8.15 15.60; H77 2.15 5.69 15.13; H78 4.36 5.49 16.08; C79 6.79 2.37 15.44; H80 7.18 2.73 16.40; H81 7.72 2.18 14.84; H82 6.27 1.42 15.57; C83 7.46 5.12 14.98; H84 8.42 4.57 14.95; H85 7.13 5.02 16.03; H86 7.63 6.19 14.87; C87 3.97 2.83 15.67; H88 3.88 1.78 15.38; H89 4.28 2.86 16.72; H90 3.01 3.32 15.56", "the path's end": "W49 3.68 5.14 12.69; W50 2.70 7.73 12.75; W52 4.50 2.52 12.67; W53 6.45 5.27 12.70; W54 5.44 7.74 12.72; W55 4.50 10.33 12.63; W56 7.26 2.62 12.77; W57 9.18 5.19 12.65; W58 8.20 7.76 12.67; Pt65 5.39 3.75 14.68; C66 5.07 6.86 14.79; C67 4.19 8.06 14.73; C68 4.59 9.34 15.43; C69 2.78 7.62 14.84; C70 2.77 6.15 14.54; C71 4.17 5.64 14.97; H72 5.90 6.94 15.49; H73 4.09 9.42 16.40; H74 4.26 10.26 14.89; H75 5.66 9.40 15.57; H76 2.13 8.03 15.62; H77 1.92 5.62 14.98; H78 4.06 5.37 16.03; C79 6.97 2.55 15.29; H80 7.47 3.17 16.04; H81 7.88 2.26 14.64; H82 6.64 1.62 15.74; C83 8.16 6.09 14.43; H84 9.01 5.61 14.95; H85 7.25 5.65 14.89; H86 8.18 7.16 14.77; C87 4.45 3.08 16.47; H88 4.54 2.00 16.56; H89 4.93 3.56 17.33; H90 3.39 3.35 16.45"}, "notes_on_the_results": {"doubts": ["One of the potential's lowest adsorbed complexes reacted as DFT relaxed it, by this step or another, so there may be a way with no barrier, or a deeper well before the saddle.", "In the saddle the molecule comes within 2.1 Å of its periodic image, so the values are those of a crowded layer.", "The path starts where Pt65–C66, Pt65–C67, Pt65–C69 and Pt65–C70 parted already. No path up to there was converged, so a higher saddle may come first."]}, "run_times": ["search for the step's paths with the learned potential PET-MAD and D3(BJ), 2 runs (90 atoms): 3,799 to 7,383 s each on 16 vCPUs (AMD EPYC).", "first guesses at the step's saddles with the learned potential PET-MAD and D3(BJ), 2 runs (90 atoms): 295 to 334 s each on 16 vCPUs (AMD EPYC).", "searches for saddles and their ends with a learned potential, and not DFT, 6 runs (90 atoms): 42 to 538 s each on one shared H100.", "turning groups about their bonds, with no energies, 2 runs: 3 to 4 s each on 4 vCPUs (AMD EPYC).", "relaxations with a learned potential, and not DFT, 3 runs (90 atoms): 32 to 67 s each on one shared H100.", "checks of the proposed structures with the learned potential PET-MAD and D3(BJ), 3 runs (90 atoms): 15 to 169 s each on 8 vCPUs (AMD EPYC, Intel Xeon).", "r²SCAN+rVV10 relaxation in our DFT code, with the learned potential PET-MAD choosing the steps, 9 runs (64 to 90 atoms): 106 to 2,051 s each on 16 vCPUs (AMD EPYC, Intel Xeon).", "r²SCAN+rVV10 single point in our DFT code, with a search for lower electronic states, 12 runs (64 to 90 atoms): 711 to 2,530 s each on 16 vCPUs (AMD EPYC, AMD EPYC 9755, Intel Xeon, Intel Xeon Platinum 8488C).", "r²SCAN+rVV10 relaxation of a molecule in our DFT code, with the learned potential PET-MAD choosing the steps (26 atoms): 58 s on 8 vCPUs (AMD EPYC).", "r²SCAN+rVV10 single point of a molecule in our DFT code, with a search for lower electronic states (26 atoms): 50 s on 8 vCPUs (AMD EPYC).", "r²SCAN+rVV10 search for saddles and their ends in our DFT code, with the learned potential PET-MAD choosing the steps, 2 runs (90 atoms): 10,163 to 54,221 s each on 16 vCPUs (Intel Xeon).", "search for the lowest product with the learned potential PET-MAD and D3(BJ) (90 atoms): 360 s on 16 vCPUs (AMD EPYC).", "rev-vdW-DF2 single point of a molecule in our DFT code, with a search for lower electronic states (26 atoms): 46 s on 8 vCPUs (AMD EPYC).", "RPBE single point of a molecule in our DFT code, with a search for lower electronic states (26 atoms): 22 s on 8 vCPUs (AMD EPYC).", "rev-vdW-DF2 single point in our DFT code, with a search for lower electronic states, 3 runs (64 to 90 atoms): 676 to 1,205 s each on 16 vCPUs (Intel Xeon, Intel Xeon Platinum 8488C).", "RPBE single point in our DFT code, with a search for lower electronic states, 3 runs (64 to 90 atoms): 407 to 979 s each on 16 vCPUs (AMD EPYC, Intel Xeon).", "r²SCAN+rVV10 force constants by finite differences in our DFT code, 7 runs (64 to 90 atoms): 192 to 3,623 s each on 16 vCPUs (AMD EPYC, AMD EPYC 9755, Intel Xeon, Intel Xeon 6975P-C).", "r²SCAN+rVV10 force constants by finite differences in our DFT code, 2 runs (26 atoms): 232 to 620 s each on 8 vCPUs (AMD EPYC, AMD EPYC 9755).", "rev-vdW-DF2 single points on 3 structures in our DFT code, with a search for lower electronic states (90 atoms): 1,690 s on 16 vCPUs (Intel Xeon).", "RPBE single points on 3 structures in our DFT code, with a search for lower electronic states (90 atoms): 2,204 s on 16 vCPUs (AMD EPYC 9755)."]}